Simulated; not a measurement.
{"formula": "La2BiO5", "space_group": "C2", "property": "elastic stiffness", "method": {"name": "r²SCAN, from the stresses under strains of about 1% with the atoms relaxed, at 0 K", "program": "dft", "known_error": "In our tests of r²SCAN on semiconductors and insulators without moments, the bulk modulus was typically 6% from the measured one (167 crystals), and the shear modulus 4%, mostly too high (57)."}, "notes": ["The constants are the independent ones, in Voigt's notation, with x along a and y in the plane of a and b.", "The first three moduli are a polycrystal's, as Hill's means of Reuss's and Voigt's bounds, and they give the sound speeds and the Debye temperature. The hydrostatic bulk modulus is a single crystal's, in the limit of zero pressure. The minimum conductivity is Cahill's estimate of what vibrations alone would carry in the same solid fully disordered, at high temperature, and isn't the crystal's.", "An elastically stable crystal can still have unstable vibrations.", "The values leave out spin–orbit coupling.", "The remaining notes are on the crystal's structure and ground state.", "The gap in r²SCAN is typically 20 to 30% too narrow, by our tests."], "caution": "Some of these results are doubtful; see the notes after them.", "structure": {"cell": {"a": 5.684, "b": 17.007, "c": 5.613, "beta": 93.78}, "sites": [["La", "2a", 0, 0, 0], ["La", "2a", 0, 0.3247, 0], ["La", "2a", 0, 0.6618, 0], ["La", "2b", 0, 0.1633, 0.5], ["Bi", "2b", 0, 0.5115, 0.5], ["Bi", "2b", 0, 0.8074, 0.5], ["O", "4c", 0.1604, 0.4259, 0.7336], ["O", "4c", 0.2351, 0.7451, 0.2615], ["O", "4c", 0.2383, 0.585, 0.7373], ["O", "4c", 0.248, 0.5518, 0.2616], ["O", "4c", 0.2495, 0.2531, 0.2448]], "relaxed_in": "r²SCAN", "starting_structure": "a calculated one from the Materials Project"}, "values": {"bulk_modulus_GPa": 93.4, "shear_modulus_GPa": 35.0, "young_modulus_GPa": 93.4, "poisson_ratio": 0.33, "elastically_stable": true, "elastic_constants_GPa": {"C11": 186, "C12": 58.5, "C13": 56.8, "C22": 129, "C23": 57.1, "C33": 197, "C44": 24.2, "C55": 42.0, "C66": 27.4, "C15": -4.2, "C25": -2.1, "C35": -10.5, "C46": -14.3}, "density_g_per_cm3": 6.95, "hydrostatic_bulk_modulus_GPa": 91.6, "bulk_modulus_bounds_GPa": [91.6, 95.2], "shear_modulus_bounds_GPa": [28.7, 41.4], "universal_anisotropy_index": 2.3, "bulk_over_shear_modulus": 2.67, "young_moduli_along_x_y_z_GPa": [154, 102, 164], "linear_compressibilities_along_x_y_z_per_TPa": [2.9, 5.22, 2.8], "longitudinal_sound_speed_km_per_s": 4.49, "transverse_sound_speed_km_per_s": 2.24, "mean_sound_speed_km_per_s": 2.52, "debye_temperature_K": 292, "minimum_lattice_thermal_conductivity_W_per_m_K": 0.76}, "ground_state": {"method": "r²SCAN", "program": "dft", "energy_above_hull_meV_per_atom": 109, "magnetic_order": "none"}, "notes_on_the_results": {"notes": ["The crystal is so anisotropic that its polycrystal's shear modulus, and what follows from that, is only a rough guide.", "The remaining notes are on the crystal's structure and ground state.", "The crystal's relaxation began in space group P1 with 16 atoms in the primitive cell, and ended within 0.03 Å of the higher symmetry of space group C2."]}, "run_times": {"this_property": ["r²SCAN relaxation in a fixed cell for the elastic constants, 13 runs (16 atoms, 75 k-points): from 20 s (1 step) to 93 s (6 steps) on 16 vCPUs, summing to 10 min."]}}